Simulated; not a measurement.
{"formula": "CaAg4", "space_group": "I4/m", "property": "surface energy and work function", "of": {"face": "(1 0 1)", "termination": "half a plane of Ca, with Ag at 0.72 Å beneath it as cut"}, "method": {"name": "r²SCAN on a slab", "program": "dft", "known_error": "In our r²SCAN tests, work functions were 0.2 eV too low on average and up to 0.7 (37 faces of 16 crystals), and five elements' mean surface energies within 21% of measurement; compounds' are untested."}, "notes": ["The surface stress is rough: in our test on one face of a metal, it went from 0.8 to 1.9 N/m with the mesh and the thickness.", "The cut leaves half of one plane on each side, and a face that ends in a whole plane can have very different values.", "The cut breaks 26.3 Ag–Ag (2.81 to 3.23 Å) and 22.6 Ca–Ag (3.06 to 3.07 Å) bonds per nm², for the two new faces together.", "The slab is bare and stoichiometric. A learned potential (PET-OMat) chose its cut and starting positions, from which r²SCAN relaxed it, with its middle held. A reconstruction may have been missed, and no other thickness was tried."], "values": {"surface_energy_J_per_m2": 0.95, "work_function_eV": 2.8, "tensile_surface_stress_averaged_over_directions_N_per_m": 1.2, "outer_atoms_move_out_from_slab_middle_A": {"Ca": -0.05}}, "structure": {"cell": {"a": 6.652, "c": 4.436}, "sites": [["Ca", "2a", 0, 0, 0], ["Ag", "8h", 0.1949, 0.4179, 0]], "relaxed_in": "r²SCAN", "starting_structure": "a calculated one from the Alexandria database", "slab": {"atoms": 40, "thickness_A": 14.8, "surface_cell": {"a": 5.2, "b": 10.4, "gamma": 100.5}}}, "ground_state": {"method": "r²SCAN", "program": "dft", "energy_above_hull_meV_per_atom": 45, "magnetic_order": "none"}, "notes_on_the_results": {"notes": ["Another cut of this face gives 0.9 J/m², as the mean of its two sides.", "Another cut of this face gives 0.92 J/m², as the mean of its two sides."]}, "run_times": {"this_property": ["The learned potential PET-OMat, first guess at the structure, which DFT may not use (5 atoms): 10 s on 4 vCPUs (Intel Xeon).", "The learned potential PET-OMat, screening and relaxations of candidate slabs, 3 runs (at most 112 atoms): from 37 s (1 face) to 3.7 min (15 faces) on 16 vCPUs (AMD EPYC), summing to 5.3 min.", "r²SCAN relaxation in a fixed cell, 5 runs (cell with vacuum): from 14 s (15 atoms, 81 k-points, 4 steps) to 1.9 min (40 atoms, 28 k-points, 5 steps) on 16 vCPUs (AMD EPYC), summing to 4.6 min.", "r²SCAN single point, 6 runs: from 19 s (15 atoms, 169 k-points, cell with vacuum) to 2.1 min (40 atoms, 66 k-points, cell with vacuum) on 16 vCPUs, summing to 5.5 min.", "r²SCAN single point, 3 runs (5 atoms): from 2.3 min (2,079 k-points) to 3.2 min (2,366 k-points) on 4 vCPUs (Intel Xeon), summing to 8.0 min.", "Together these used 4.7 vCPU-hours.", "These runs were for 5 cuts of its faces together."]}}